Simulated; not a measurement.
{"formula": "BaHgSe2", "space_group": "Pmc2_1", "property": "point defect", "of": {"defect": "K on Ba's site", "site": ["Ba", "2a", 0, 0.3916, 0.3201]}, "method": {"name": "HSE06 supercell at one k-point, with the atoms held where r²SCAN+rVV10 left them after a search in PBEsol, and corrected for its size", "program": "VASP 6.6.1, with our DFT code for the band gap and the permittivities, and pydefect 0.10.1 for the correction"}, "notes": ["Charges from +1 to −1 were calculated, in a supercell of 64 atoms whose images lie 11.6 Å apart. There, at one mean-value k-point, away from Γ, VASP relaxed eleven defect structures with PBEsol, and then, with r²SCAN+rVV10, the best at each charge that the defect held. A relaxation stops, often at its first step in the second functional, once it is predicted to gain under 4 meV more in the first or 8 meV in the second, and that gain is counted. One that runs out of steps may have up to 50 meV left. The size correction (after Kumagai and Oba) uses a static permittivity of 13.6 to 16.4 by axis. Of two sites it is on the one that is lowest at a charge of −1, by 0.27 eV in PBEsol. Its other charges were started only there, and on another site its levels may differ.", "This K has no valence electron left to give once the defect's charge is −1, so at +1 the further holes are on the host's atoms. Only the nearest neighbours are listed, so longer bonds may be left out.", "The remaining notes are on the crystal's structure and ground state.", "Without spin–orbit coupling, a narrow gap in r²SCAN+rVV10 of a compound of Sb, Te, Hg or Tl can be too wide as well as too narrow."], "caution": "Some of these results are doubtful; see the notes after them.", "values": {"host_band_gap_eV": 1.56, "stable_charges": [1, -1], "further_charges_may_be_stable": true, "transition_levels": [{"charges": "+1/-1", "above_valence_band_eV": 0.11, "below_conduction_band_eV": 1.45}]}, "structure": {"cell": {"a": 4.374, "b": 14.906, "c": 7.608}, "sites": [["Ba", "2a", 0, 0.1012, 0], ["Ba", "2a", 0, 0.3916, 0.3201], ["Hg", "2b", 0.5, 0.1433, 0.5066], ["Hg", "2b", 0.5, 0.3515, 0.8395], ["Se", "2a", 0, 0.2263, 0.621], ["Se", "2b", 0.5, 0.0164, 0.2755], ["Se", "2b", 0.5, 0.2603, 0.1116], ["Se", "2b", 0.5, 0.4701, 0.6113]], "relaxed_in": "r²SCAN+rVV10", "starting_structure": "a measured one from the Crystallography Open Database"}, "ground_state": {"method": "r²SCAN+rVV10", "program": "our DFT code", "energy_above_hull_meV_per_atom": 0, "magnetic_order": "none"}, "notes_on_the_results": {"notes": ["VASP then ran HSE06 on three of the defect's structures and on the perfect cell, with the atoms held. Those are the states that were stable in r²SCAN or might become so, and the hybrid hasn't tested any other charge. The valence-band top is the perfect cell's highest level, moved by r²SCAN's step from its k-point to the true top, and the gap of 1.6 eV is HSE06's by our DFT code. These values leave out spin–orbit coupling, which narrows the ground state's gap by 0.08 eV.", "As the Fermi level rises through the gap, the defect's charge goes from +1 to −1. (+1/−1) lies 0.11 eV above the valence-band top and 1.45 eV below the conduction-band bottom. It takes more than one electron at once, but there the charge 0 lies 0.05 eV higher by a hydrogen-like estimate, so near that a negative U isn't shown.", "Counting from the valence-band top, the study from r²SCAN+rVV10's energies, in the same gap, has (0/−1) shallow, about 0.063 eV from the valence-band top by a hydrogen-like model.", "At a charge of −1, it has 7 Se at 3.35 to 3.46 Å, where Ba had 7 Se at 3.33 to 3.40 Å. At a charge of +1, it has 7 Se at 3.18 to 3.55 Å, where Ba had 7 Se at 3.33 to 3.40 Å, and lies 0.5 Å off the site, and one Se atom has moved 1.1 Å off its site, and two Se have formed a bond of 2.42 Å.", "In HSE06 some of the charge is in a band at a charge of 0, so that state is left out.", "These further numbers aren't settled. A state at a charge of 0 isn't counted, since some of the charge is in a band. If it is counted, then by HSE06's own states, at +1, 0 and −1, (+1/0) lies 0.09 eV above the valence-band top, and (0/−1) lies 0.13 eV above the valence-band top. The energy of so spread a hole depends on the cell. At its one k-point, the perfect crystal's highest filled level lies 0.08 eV below the valence-band top, and the hole gains up to 0.07 eV by exchange with itself.", "A charge of 0 came out stable in r²SCAN, and here its energy is only an estimate, so the level that skips it may be false.", "The level (+1/−1) lies so near the valence-band top that the charge +1 may not be stable."], "on_the_method": {"known_error": "Only two deep acceptors' levels were checked, which were 0.06 and 0.13 eV deeper than measured."}}, "run_times": {"this_property": ["Our DFT code, r²SCAN single point, 2 runs (16 atoms): 19 s (24 k-points) and 53 s (80 k-points) on 4 vCPUs (AMD EPYC).", "Our DFT code, r²SCAN single point with band energies (16 atoms, 24 k-points, bands at 44 k-points): 22 s on 16 vCPUs (Intel Xeon).", "Our DFT code, r²SCAN single point with band energies, 2 runs (16 atoms, 24 k-points): 22 s (bands at 7 k-points) and 26 s (bands at 8 k-points) on 4 vCPUs (AMD EPYC).", "Our DFT code, HSE06 single point with band energies (16 atoms, 30 k-points, bands at 2 k-points): 3.6 min on 32 vCPUs (Intel Xeon).", "Our DFT code, r²SCAN single point with band energies (16 atoms, 40 k-points, bands at 4 k-points): 28 s on 4 vCPUs (AMD EPYC).", "Our DFT code, r²SCAN DFPT Γ-point phonons, permittivity and Born charges with their ground state (16 atoms, 60 k-points, 180-point k-mesh for the density and further k-points of its own for the field's response): 4.5 min on 16 vCPUs (AMD EPYC).", "pydefect, finite-size charge corrections, 16 runs: 2 to 4 s each on 4 vCPUs, summing to 37 s.", "Its runs, timed or not, include those on the perfect crystal, and the semilocal search for the defect's structures."]}}